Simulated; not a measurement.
{"formula": "Pd3Au4Zn4", "space_group": "Immm", "property": "relaxed structure and formation energy", "method": {"name": "r²SCAN", "program": "dft", "known_error": "On alloys and other crystals with few anions or none in our tests, it missed measured formation enthalpies by 0.05 eV per atom and volumes by 1.5% on average. Its competing phases and elements may have used any of our builds. Put on one zero, their energies agreed within 0.13 meV per atom in nine of ten, but about one magnetic run in fifty ended in another state."}, "notes": ["The values with spin–orbit coupling rest on a further run, with no atom moved. All the others leave it out.", "The hull is built from a list of measured and predicted phases of these elements, in the same method. Most of those were relaxed by a learned potential and then loosely by DFT, which in a few left the potential's cell as it was.", "In our tests the cohesive energies of 22 transition metals missed by 0.4 eV per atom on average, and a compound carries its elements' errors in proportion.", "The states at the Fermi level are averaged over about 0.1 eV.", "A label such as Pd1 counts that element's sites, in the structure's order.", "The formation energy is relative to fcc Pd (ferromagnetic in r²SCAN, unlike the real metal; the moments lower that metal by about 10 meV per Pd atom), fcc Au and hcp Zn.", "Our list of phases has no other structure of this formula, so none was compared."], "values": {"formation_energy_eV_per_atom": -0.356, "energy_above_hull_meV_per_atom": 26, "cohesive_energy_eV_per_atom": 3.25, "band_gap_eV": 0.0, "states_at_fermi_level_per_eV_per_atom": 0.27, "unenhanced_sommerfeld_coefficient_mJ_per_K2_per_mol_of_atoms": 0.63, "density_g_per_cm3": 13.52, "volume_Å3_per_atom": 15.29, "magnetic_order": "none", "formation_energy_with_spin_orbit_eV_per_atom": -0.358, "band_gap_with_spin_orbit_eV": 0.0, "states_at_fermi_level_with_spin_orbit_per_eV_per_atom": 0.27, "dimensions_of_bonding": 3, "is_polar": false, "nearest_neighbours_Å": {"Pd–Zn": 2.58, "Au–Zn": 2.68}, "neighbours": {"Pd1": "8 Zn at 2.65 Å, 2 Pd at 2.90 Å and 2 Au at 3.01 Å", "Pd2": "4 Zn at 2.58 Å, 5 Au (4 at 2.87 and 1 at 2.95 Å) and 2 Pd at 2.90 Å", "Au1": "5 Zn (4 at 2.68 and 1 at 3.20 Å), 5 Pd (4 at 2.87 and 1 at 3.01 Å) and 2 Au at 2.90 Å", "Au2": "4 Zn at 2.71 Å, 8 Au (2 at 2.90, 4 at 2.95 and 2 at 3.30 Å) and 1 Pd at 2.95 Å", "Zn1": "4 Pd at 2.58 Å, 5 Au (4 at 2.71 and 1 at 3.20 Å) and 2 Zn at 2.90 Å", "Zn2": "4 Pd at 2.65 Å, 4 Au at 2.68 Å and 3 Zn (2 at 2.90 and 1 at 2.95 Å)"}, "lowest_mixture_of_other_formulas": [{"formula": "PdZn", "space_group": "P4/mmm", "share_of_atoms": 0.455, "formation_energy_eV_per_atom": -0.596, "structure_is_from": "the Materials Project"}, {"formula": "Au3Zn", "space_group": "Cmce", "share_of_atoms": 0.364, "formation_energy_eV_per_atom": -0.149, "structure_is_from": "the Materials Project"}, {"formula": "PdAu2Zn", "space_group": "P4/mmm", "share_of_atoms": 0.182, "formation_energy_eV_per_atom": -0.312, "structure_is_from": "Alexandria"}], "energy_above_that_mixture_meV_per_atom": 26}, "structure": {"cell": {"a": 2.898, "b": 3.302, "c": 35.144}, "sites": [["Pd", "2a", 0, 0, 0], ["Pd", "4i", 0, 0, 0.362], ["Au", "4i", 0, 0, 0.0856], ["Au", "4i", 0, 0, 0.2781], ["Zn", "4i", 0, 0, 0.1766], ["Zn", "4i", 0, 0, 0.458]], "relaxed_in": "r²SCAN", "before_relaxation": {"source": "a calculated one from the Alexandria database", "space_group": "C2/m", "cell": {"a": 34.986, "b": 3.445, "c": 2.902, "beta": 94.25}, "sites": [["Pd", "2a", 0, 0, 0], ["Pd", "4i", 0.3623, 0, 0.3661], ["Au", "4i", 0.0858, 0, 0.0848], ["Au", "4i", 0.278, 0, 0.2823], ["Zn", "4i", 0.176, 0, 0.1704], ["Zn", "4i", 0.4579, 0, 0.4592]]}}, "notes_on_the_results": {"notes": ["DFT reaches this structure both by itself and after a learned potential has taken the relaxation's first steps. No distortion of lower symmetry was looked for, except any that an order of spins or orbitals brings, so the crystal may be unstable against one.", "The crystal's relaxation began in space group C2/m with 11 atoms in the primitive cell, and ended within 0.03 Å of the higher symmetry of space group Immm.", "No lower state came from starting with parallel spins."]}, "run_times": {"relaxation_and_ground_state": ["The learned potential PET-MAD, first guess at the structure, which DFT may not use (11 atoms): 16 s on 4 vCPUs (AMD EPYC).", "r²SCAN single point, 3 runs (11 atoms): from 14 s (56 k-points, spin-polarised) to 18 s (180 k-points, light settings) on 4 vCPUs (AMD EPYC), summing to 50 s.", "r²SCAN single point, 2 runs (11 atoms, 180 k-points, spin-polarised, light settings): 8 to 10 s each on 16 vCPUs (AMD EPYC).", "r²SCAN relaxation, 3 runs (11 atoms): from 9 s (81 k-points, 4 steps) to 33 s (240 k-points, 13 steps) on 16 vCPUs (AMD EPYC), summing to 69 s.", "r²SCAN single point with band energies (11 atoms, 280 k-points, bands at 361 k-points): 20 s on 16 vCPUs (AMD EPYC).", "r²SCAN single point with density of states (11 atoms, 121 k-points, 968-point k-mesh for the density of states): 18 s on 16 vCPUs (AMD EPYC).", "r²SCAN+SOC single point with density of states (11 atoms, 121 k-points, 968-point k-mesh for the density of states): 55 s on 16 vCPUs (AMD EPYC).", "Together these used 52 vCPU-minutes."]}}